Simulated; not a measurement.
{"material": "amorphous Si₁₈Ge₁₃Se₄₇Te₂₂", "family": "infrared chalcogenide glasses", "design": {"base": "Se", "second": "Te", "second_percent": 22, "third": "Si", "third_percent": 18, "fourth": "Ge", "fourth_percent": 13}, "nominal_atomic_percent": {"Ge": 13.0, "Se": 47.0, "Si": 18.0, "Te": 22.0}, "method": "One cell of this glass, which learned potentials quenched from the melt and DFT then relaxed. One cell's values scatter about the glass's. The melts were cooled under a load, which was chosen to bring six trial glasses near their measured densities. So fast a quench leaves more disorder than a real glass has, and the composition may really crystallise or unmix. VASP then calculated the cells in r²SCAN+rVV10 at one k-point, without spin. A cell counts as relaxed if no force is over 0.15 eV/Å. A learned potential proposes how the ions follow a strain or a field, and directions in which it slides are pinned. That can leave one cell's modulus a fifth too high. The moduli are Voigt's averages, an upper bound. Neighbours are counted within 0.4 Å of the sum of their covalent radii but not across four-membered rings, and their means are over the atoms. The mean bond length averages each kind of bond's median. The formation energy is from the elements' crystals and molecules, whose runs had their own cutoff and k-meshes, with no correction. The electrons' responses are plain r²SCAN's. The spectrum is of independent electrons on a finer mesh, with the empty bands raised by HSE06's shift. Tauc's line is fitted where α is 100,000 to 400,000 per cm. The index is at 1550 nm, from that spectrum alone. The index leaves out the defects' absorption, below the Tauc gap or under 0.25 eV in r²SCAN. A nearly gapless cell's index can be a fifth from the others'.", "check_against_measurements": {"summary": "Against measurements on chalcogenide films and glasses, this method's mean error, and its root-mean-square error in a change, were: density 3% low and 4% (32 cases, and 1 with no value); Young's modulus 14% low and 20% (32 cases); index 7% high and 11% (18 cases); dielectric constant κ 4% high and 24% (8 cases, and 2 with no value); Tauc gap 22% low and 29% (27 cases). Over amorphous materials of all sorts, they were 1% high and 2% for 50 bond lengths, and 1% high and 13% for 53 coordination numbers. Between like materials the Tauc gap did no better than predicting no change. There were too few cases to judge dielectric constant κ. No formation energy or thermal conductivity was compared.", "properties": {"density": {"bar": "met", "least_change_taken_as_resolved": "10%"}, "Young's modulus": {"bar": "missed, with an error in a change of 20%, against a bar of 13% and 44% for predicting no change", "least_change_taken_as_resolved": "22%"}, "refractive index": {"bar": "missed, with an error in a change of 11%, against a bar of 3.5% and 22% for predicting no change", "least_change_taken_as_resolved": "13%"}, "mean bond length": {"bar": "missed, with an error in a change of 2.7% among films, against a bar of 2% and 22% for predicting no change", "least_change_taken_as_resolved": "4%"}, "mean coordination number": {"bar": "missed, with an error in a change of 13% (15% among films), against a bar of 10% and 69% for predicting no change", "least_change_taken_as_resolved": "17%"}}, "failed": {"Tauc gap, between like materials": "an error in a change of 29%, against a bar of 9% and 24% for predicting no change"}}, "atoms_in_the_cell": {"Ge": 13, "Se": 47, "Si": 18, "Te": 22}, "density_g_per_cm3": 4.11, "youngs_modulus_gpa": 15.863, "mean_coordination": 2.66, "mean_bond_length_angstrom": 2.43, "formation_energy_ev_per_atom": -0.213, "bulk_modulus_gpa": 11.807, "shear_modulus_gpa": 6.215, "failures": [], "structure_from_the_learned_potential": {"cubic_cell_side_angstrom": 14.706, "positions_angstrom": {"Ge": [[7.632, 8.407, 6.95], [13.337, 12.401, 11.841], [5.063, 9.171, 12.227], [1.081, 10.093, 3.22], [12.911, 13.076, 8.544], [5.585, 13.426, 10.781], [14.432, 5.386, 7.423], [5.336, 11.801, 7.453], [13.954, 12.051, 0.723], [0.544, 0.584, 10.606], [12.061, 9.645, 0.144], [2.798, 10.323, 10.264], [1.978, 7.781, 6.033]], "Se": [[11.75, 13.499, 10.523], [3.167, 11.931, 8.404], [3.088, 4.8, 0.804], [1.377, 1.882, 14.063], [9.02, 11.015, 0.483], [0.822, 13.408, 4.897], [4.704, 1.775, 13.394], [0.476, 2.151, 5.449], [3.692, 7.965, 13.849], [2.764, 1.424, 10.484], [5.033, 7.048, 3.103], [10.839, 8.559, 12.917], [10.076, 1.424, 11.051], [8.418, 7.243, 0.957], [10.712, 4.971, 6.12], [7.948, 12.169, 3.852], [6.56, 3.709, 1.606], [12.863, 5.395, 9.218], [8.05, 8.103, 9.235], [9.307, 4.522, 9.272], [2.586, 4.873, 11.956], [8.16, 2.143, 13.916], [3.028, 0.635, 2.972], [11.743, 1.607, 4.726], [6.717, 2.04, 10.272], [12.159, 1.649, 14.19], [6.151, 5.306, 12.969], [0.189, 14.422, 8.406], [1.292, 7.997, 2.125], [7.409, 8.963, 12.513], [10.271, 4.957, 13.233], [12.259, 2.125, 8.184], [7.593, 13.564, 12.297], [3.697, 0.631, 6.693], [0.685, 13.536, 12.18], [5.83, 9.89, 1.273], [2.627, 11.557, 2.067], [0.388, 7.604, 7.791], [13.917, 2.532, 11.079], [13.768, 4.709, 14.337], [11.452, 13.43, 6.722], [4.581, 3.823, 4.391], [10.144, 14.519, 1.772], [4.632, 8.61, 10.015], [7.996, 1.356, 4.054], [0.197, 14.154, 1.178], [8.715, 1.278, 7.316]], "Si": [[7.193, 11.656, 1.715], [11.659, 3.818, 14.696], [2.798, 2.639, 12.436], [7.674, 9.219, 0.058], [7.985, 1.022, 11.904], [3.991, 5.731, 13.569], [11.251, 4.182, 8.163], [10.098, 1.633, 3.155], [1.681, 13.507, 2.766], [10.335, 6.933, 14.381], [2.1, 0.602, 5.085], [4.781, 4.899, 2.339], [8.077, 14.21, 2.743], [10.917, 0.958, 6.764], [14.063, 2.647, 13.348], [8.816, 2.286, 9.391], [6.242, 3.326, 14.079], [5.236, 5.921, 5.082]], "Te": [[10.497, 9.275, 8.91], [1.96, 10.325, 5.668], [4.124, 11.584, 12.416], [12.793, 8.126, 5.241], [10.593, 8.019, 3.607], [5.228, 13.617, 5.503], [1.894, 4.051, 6.64], [11.886, 12.604, 13.968], [0.116, 9.955, 14.082], [9.673, 9.961, 6.379], [7.181, 12.033, 9.189], [13.923, 10.019, 11.079], [12.203, 7.103, 1.457], [1.407, 6.195, 4.018], [13.312, 10.515, 8.249], [7.594, 5.974, 5.878], [6.218, 13.873, 1.121], [13.314, 10.971, 2.985], [3.947, 6.544, 7.181], [5.613, 9.66, 5.915], [10.502, 3.975, 2.244], [13.076, 5.332, 5.084]]}}, "structure_relaxed_by_dft": {"cubic_cell_side_angstrom": 14.766, "positions_angstrom": {"Ge": [[7.61, 8.384, 6.939], [13.383, 12.424, 11.87], [4.938, 9.19, 12.342], [1.075, 10.155, 3.295], [12.974, 13.134, 8.557], [5.7, 13.447, 10.831], [14.508, 5.402, 7.52], [5.373, 11.843, 7.488], [13.997, 12.054, 0.703], [0.526, 0.562, 10.65], [12.015, 9.675, 0.247], [2.728, 10.697, 10.46], [2.072, 7.815, 6.141]], "Se": [[11.816, 13.56, 10.542], [3.222, 12.09, 8.446], [3.048, 4.732, 0.848], [1.367, 1.867, 14.092], [8.908, 11.056, 0.186], [0.781, 13.508, 4.842], [4.731, 1.718, 13.351], [0.544, 2.163, 5.529], [3.591, 7.953, 13.979], [2.762, 1.378, 10.529], [5.032, 7.007, 3.095], [10.806, 8.631, 13.055], [10.186, 1.527, 11.109], [8.436, 7.305, 1.042], [10.804, 5.135, 6.161], [8.1, 12.175, 3.691], [6.466, 3.527, 1.635], [12.919, 5.447, 9.288], [8.055, 8.101, 9.201], [9.337, 4.568, 9.245], [2.608, 4.851, 12.026], [8.178, 2.191, 13.941], [3.027, 0.617, 2.932], [11.778, 1.755, 4.75], [6.805, 2.066, 10.287], [12.226, 1.668, 14.226], [6.122, 5.328, 13.176], [0.161, 14.524, 8.432], [1.263, 8.024, 2.253], [7.266, 8.76, 12.563], [10.292, 5.027, 13.308], [12.348, 2.209, 8.185], [7.766, 13.65, 12.279], [3.764, 0.613, 6.651], [0.708, 13.523, 12.171], [5.842, 9.913, 1.312], [2.641, 11.562, 2.096], [0.475, 7.604, 7.897], [13.989, 2.534, 11.11], [13.804, 4.743, 14.321], [11.589, 13.543, 6.687], [4.583, 3.816, 4.424], [10.235, 14.642, 1.723], [4.351, 8.78, 10.132], [8.089, 1.296, 4.073], [0.255, 14.133, 1.073], [8.824, 1.25, 7.387]], "Si": [[7.227, 11.701, 1.596], [11.704, 3.844, 14.71], [2.802, 2.611, 12.472], [7.609, 9.189, 0.012], [8.087, 1.06, 11.927], [3.938, 5.725, 13.707], [11.314, 4.263, 8.172], [10.166, 1.655, 3.153], [1.69, 13.541, 2.729], [10.341, 6.979, 14.511], [2.141, 0.592, 5.066], [4.767, 4.837, 2.36], [8.172, 14.257, 2.685], [11.018, 1.0, 6.782], [14.124, 2.67, 13.381], [8.911, 2.326, 9.427], [6.211, 3.274, 14.145], [5.285, 5.91, 5.082]], "Te": [[10.533, 9.297, 8.899], [1.939, 10.374, 5.741], [4.306, 11.692, 12.651], [12.928, 8.203, 5.228], [10.633, 8.217, 3.74], [5.314, 13.648, 5.528], [1.885, 4.047, 6.797], [11.914, 12.589, 14.0], [14.741, 9.879, 14.17], [9.659, 9.932, 6.35], [7.244, 12.041, 9.202], [13.888, 9.997, 11.133], [12.208, 7.123, 1.524], [1.427, 6.23, 4.144], [13.315, 10.55, 8.286], [7.65, 5.955, 5.822], [6.256, 13.956, 1.099], [13.365, 11.041, 3.029], [4.123, 6.64, 7.216], [5.683, 9.771, 5.849], [10.654, 4.001, 2.252], [13.196, 5.417, 5.131]]}}, "run_times": ["melt and quench on a learned NEP in LAMMPS, and an anneal on PET-MAD-S 1.6, 6 runs (100 atoms): 1,164 to 1,375 s each on 4 vCPUs (AMD EPYC).", "r²SCAN+rVV10 relaxation in VASP, 6 runs (100 atoms): 798 to 1,440 s each on 16 vCPUs (AMD EPYC).", "r²SCAN response to a field in VASP, with no result, 3 runs: 124 to 8,610 s each on 16 vCPUs (AMD EPYC).", "r²SCAN+rVV10 elastic constants in VASP, 6 runs (100 atoms): 877 to 3,072 s each on 16 vCPUs (AMD EPYC).", "HSE06 levels in VASP, 4 runs (100 atoms): 154 to 1,009 s each on 16 vCPUs (AMD EPYC, Intel Xeon).", "r²SCAN optical spectrum in VASP, 4 runs (100 atoms): 622 to 1,215 s each on 16 vCPUs (AMD EPYC, Intel Xeon).", "r²SCAN response to a field in VASP (100 atoms): 2,161 s on 16 vCPUs (AMD EPYC).", "r²SCAN+rVV10 force constants in VASP (100 atoms): 485 s on 16 vCPUs (AMD EPYC)."]}